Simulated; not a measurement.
{"formula": "Zr2Ta3Ge4", "space_group": "P2_1/c", "property": "Bader charges", "method": {"name": "r²SCAN, with Bader's analysis of the density", "program": "our DFT code", "known_error": "In our tests on over 100 crystals, our DFT code's and VASP's mean charges of an element differed by 0.01 e in the median, and by about 0.3 e at most, in perchlorates, where our DFT code's match a calculation with all the electrons."}, "notes": ["Sites are numbered by element in the order of the structure's list, and are given only where an element's atoms differ by 0.05 e or more.", "A Bader charge is not an oxidation state: in a salt it's usually smaller, and in an alloy it also counts how the atoms share the space.", "Our own script averages the atoms' charges, and gives any maximum of the density on a bond between two like atoms of a non-metal or metalloid to those atoms.", "Electrons between the atoms, as in an electride, count as an atom's unless the density has a maximum there.", "The values leave out spin–orbit coupling."], "structure": {"cell": {"a": 6.974, "b": 6.968, "c": 6.855, "beta": 109.94}, "sites": [["Zr", "4e", 0.3143, 0.17, 0.4473], ["Ta", "2a", 0, 0, 0], ["Ta", "4e", 0.249, 0.6733, 0.2557], ["Ge", "4e", 0.0111, 0.1318, 0.6345], ["Ge", "4e", 0.4206, 0.5353, 0.6525]], "relaxed_in": "r²SCAN", "starting_structure": "a calculated one from the Alexandria database"}, "values": {"mean_charges_e": {"Zr": 1.42, "Ta": 0.8, "Ge": -1.31}, "charges_of_unlike_sites_e": {"Ta1": 0.74, "Ta2": 0.83, "Ge1": -1.27, "Ge2": -1.36}, "mean_basin_volumes_Å3": {"Zr": 15.0, "Ta": 16.0, "Ge": 19.7}}, "ground_state": {"method": "r²SCAN", "program": "our DFT code", "energy_above_hull_meV_per_atom": 0, "magnetic_order": "none"}, "run_times": {"this_property": ["Our DFT code, r²SCAN single point with Bader charges (18 atoms, 280 k-points): 39 s on 16 vCPUs (AMD EPYC)."]}}